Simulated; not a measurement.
{"material": "ZrNi₃ on AlGaN₂(000-1)", "family": "contacts to nitride semiconductors", "design": {"semiconductor": "AlGaN2", "face": "(000-1)", "contact": "ZrNi3"}, "name": "ZrNi₃ on AlGaN₂(000-1)", "semiconductor": "AlGaN2", "semiconductor_face": "(000-1)", "contact": "ZrNi3", "contact_structure": "relaxed from COD 1523228", "contact_space_group": "P6_3/mmc", "spin": "none, so any magnetic order is left out", "terminating_element": null, "segregated_element": null, "method": "Periodic cells of alternating semiconductor and contact, each with two interfaces and its own orientation of the contact, which takes the strain. The learned potential PET-MAD chose each cell's endings and arrangement. Our DFT code then relaxed all but the semiconductor's middle in r²SCAN (PAW, 480 eV). A barrier joins r²SCAN's Fermi level to the bulk's HSE06 band edges through the electrostatic potential in that middle, with spin–orbit coupling in the valence edge. It is the named face's, and the interface energy is the mean of that face's and the opposite one's. The interface energy is against the bulk semiconductor and the strained contact, whose strain energy is the learned potential's, at the chemical potentials given, which are in the middle of any range that is left free, and against the pure element for any added atoms. That with no reservoir has each cell at the potentials that favour it least, of those that the two crystals allow with the difference between the two mixed elements held as given. A relaxation has settled once its forces are under 0.12 eV/Å and the next step promises under 0.03 eV, or once they are under 0.35 eV/Å and two steps have gained under 0.03 eV.", "check_against_measurements": {"summary": "This method failed its comparison with measurements on such contacts. Against published electron barriers of 13 contacts on GaN and AlN, it was 1.16 eV off (root mean square), though studies of n-type and p-type layers differ by more than that among themselves. Within one study, the difference between two contacts was 1.00 eV off, which is worse than the 0.42 eV of predicting none. AlGaN₂, BN, most compounds and interface energies are unchecked. That comparison came before the search was made to favour stoichiometric faces, and a rerun of most of its cases was still worse than predicting none. The calculated gaps of GaN and AlN are 3.15 and 5.61 eV, against a measured 3.43 (Liu et al., MRS Proceedings) and 6.02 (Physical Review B 82, 075208, 2010). So these values are this method's, and aren't known to be a real contact's.", "properties": {}}, "notes": ["with one cell, the barrier is that of the arrangement found, and another search could give a different one", "across this face the ordered alloy is a stack of pure planes, and each face is tried with only three of its four endings, so which parent compound's layer the contact meets, and a surplus of up to a plane, needn't be a preference", "on this polar face the barrier is rough, as the potential's slope in the semiconductor's middle is followed in a straight line to the face", "every interface is clean and at 0 K; the search lets the outer 3 to 4 Å of each crystal mix, which for a reactive metal can take up most or all of the contact, as that may be only 11 Å thick", "the search is short and can miss the lowest arrangement, and the barriers have no image lowering or band bending", "the k-mesh is shifted to leave out the zone's centre, so states at a band's very edge aren't sampled; a negative barrier means that the Fermi level lies in the band, and its size is rough", "VASP supplied the band edges' small steps from the k-mesh to the true extrema, and the spin–orbit shift", "the two mixed elements' chemical potentials differ as the energies of formation of AlN and GaN do, or as nearly as the contact allows", "in choosing the cells, any more or less N than a stoichiometric face has was priced at whichever end of the semiconductor's range of chemical potentials favours it least", "AlGaN₂ is an ordered crystal, which stands for the alloy with equal parts", "the search could add or remove outer atoms, so the element that meets the contact needn't be the one that usually ends this face"], "electron_barrier_eV": 1.81, "hole_barrier_eV": 2.38, "hse06_band_gap_eV": 4.18, "interface_energy_J_per_m2": 2.09, "interface_energy_with_no_reservoir_J_per_m2": 2.8, "values_are": "means over the cells", "cells_without_a_result": 0, "barrier_standard_error_eV": 0.27, "barrier_standard_error_is": "from the 0.27 eV by which such a contact's cells usually scatter", "chemical_potentials_against_the_elements_eV": {"Al": -2.6, "Ga": -0.65, "N": -0.65, "Zr": -0.89, "Ni": -0.3}, "cells": [{"contact_face": "(10-10)", "contact_strains_percent": [3.4, -1.7], "area_angstrom2": 68.5, "formula": "Al37Ga32N72Ni58Zr24", "electron_barrier_eV": 1.81, "hole_barrier_eV": 2.38, "interface_energy_J_per_m2": 2.09, "rough_electron_barrier_at_the_opposite_face_eV": 0.77, "depth_of_the_deepest_atom_whose_bonding_differs_from_the_bulks_angstrom": 5.2, "k_mesh": [6, 2, 1], "largest_force_eV_per_angstrom": 0.036, "relaxation_settled": true, "thickest_mixed_layer_angstrom": 0.0, "contact_atoms": 82, "contact_atoms_over_3.6_angstrom_from_the_semiconductors": 63, "structure_from_the_learned_potential": {"lattice_angstrom": [[4.718, 2.724, 0.0], [-6.291, 10.896, 0.0], [-0.796, -1.553, 39.094]], "species": ["Ni", "Ni", "Ni", "Ni", "Ni", "Ni", "Ni", "Zr", "Ni", "Ni", "Zr", "Zr", "Ni", "Ni", "Ni", "Zr", "Zr", "Al", "Zr", "N", "N", "N", "N", "N", "N", "Al", "N", "N", "Al", "Al", "Al", "Ga", "Ga", "N", "Ga", "Ga", "N", "N", "N", "N", "N", "N", "N", "Ga", "Ga", "Ga", "Ga", "Al", "Al", "Al", "Al", "Al", "Al", "Al", "Al", "N", "N", "N", "N", "N", "N", "N", "N", "Ga", "Ga", "Ga", "Ga", "Ga", "Ga", "Ga", "Ga", "N", "N", "N", "N", "N", "N", "N", "N", "Al", "Al", "Al", "Al", "Al", "Al", "Al", "Al", "N", "N", "N", "N", "N", "N", "N", "N", "Ga", "Ga", "Ga", "Ga", "Ga", "Ga", "Ga", "Ga", "N", "N", "N", "N", "N", "N", "N", "N", "Al", "Al", "Al", "Al", "Al", "Al", "Al", "Al", "N", "N", "N", "N", "N", "N", "N", "N", "Ga", "Ga", "Ga", "Ga", "Ga", "Ga", "Ga", "Ga", "N", "N", "N", "N", "N", "N", "N", "N", "Al", "Al", "Al", "Al", "Al", "Al", "Al", "Al", "N", "N", "N", "N", "N", "N", "N", "N", "Zr", "Zr", "Ni", "Zr", "Zr", "Zr", "Zr", "Ni", "Ni", "Ni", "Ni", "Ni", "Ni", "Ni", "Ni", "Ni", "Ni", "Ni", "Ni", "Ni", "Ni", "Ni", "Ni", "Ni", "Ni", "Zr", "Zr", "Zr", "Zr", "Zr", "Zr", "Ni", "Ni", "Ni", "Ni", "Ni", "Ni", "Ni", "Ni", "Ni", "Ni", "Ni", "Ni", "Ni", "Ni", "Ni", "Ni", "Ni", "Ni", "Zr", "Zr", "Zr", "Zr", "Zr", "Zr", "Ni", "Ni", "Ni", "Ni", "Ni", "Ni", "Ni", "Ni", "Ni"], "cartesian_positions_angstrom": [[2.647, 3.222, -14.332], [-4.192, 9.058, -14.021], [-2.032, 5.315, -13.998], [-0.015, 1.705, -14.122], [-1.6, 10.556, -13.989], [0.58, 6.827, -13.954], [0.568, 9.352, -13.485], [-1.782, 7.968, -13.578], [2.694, 5.645, -13.411], [-1.558, 12.915, -13.337], [0.456, 4.209, -13.205], [-4.045, 11.726, -13.118], [3.226, 3.516, -12.256], [-2.765, 9.561, -12.057], [-0.981, 6.328, -12.03], [-0.185, 10.882, -11.37], [1.372, 8.111, -11.312], [-1.357, 13.556, -10.883], [3.256, 5.6, -10.925], [0.372, 3.85, -10.954], [-4.493, 11.828, -10.887], [-3.124, 9.135, -10.021], [-1.525, 6.324, -10.0], [0.009, 9.125, -10.034], [3.522, 3.688, -10.194], [1.799, 2.743, -10.428], [-1.48, 11.934, -9.914], [1.656, 6.431, -9.863], [-1.552, 8.172, -10.475], [-2.998, 10.99, -10.295], [0.154, 5.52, -10.265], [0.063, 9.122, -8.069], [-1.463, 11.884, -7.976], [1.637, 2.742, -8.593], [3.293, 3.68, -8.175], [1.681, 6.404, -7.927], [-1.523, 8.196, -7.379], [-3.104, 10.967, -7.346], [0.078, 5.421, -7.341], [3.216, 5.412, -7.32], [0.049, 10.912, -7.322], [-1.555, 13.681, -7.294], [1.603, 8.207, -7.311], [-3.131, 9.112, -7.991], [0.281, 3.488, -7.444], [-1.54, 6.342, -7.974], [1.603, 1.182, -7.458], [0.026, 10.896, -5.406], [-3.104, 10.877, -5.391], [1.581, 8.195, -5.398], [-1.547, 8.186, -5.432], [3.12, 5.417, -5.384], [0.0, 5.483, -5.385], [-0.033, -0.015, -5.377], [1.534, 2.705, -5.272], [-1.559, 11.798, -4.837], [-4.715, 11.757, -4.812], [0.01, 9.088, -4.839], [-3.122, 9.076, -4.85], [1.577, 6.364, -4.844], [-1.565, 6.375, -4.848], [3.125, 3.618, -4.805], [-0.046, 3.654, -4.804], [-1.573, 11.804, -2.846], [-4.718, 11.804, -2.846], [0.0, 9.08, -2.846], [-3.145, 9.08, -2.846], [1.573, 6.356, -2.846], [-1.573, 6.356, -2.846], [3.145, 3.632, -2.846], [0.0, 3.632, -2.846], [0.0, 10.896, -2.178], [-3.145, 10.896, -2.178], [1.573, 8.172, -2.178], [-1.573, 8.172, -2.178], [3.145, 5.448, -2.178], [0.0, 5.448, -2.178], [0.0, 0.0, -2.178], [1.573, 2.724, -2.178], [0.0, 10.896, -0.286], [-3.145, 10.896, -0.286], [1.573, 8.172, -0.286], [-1.573, 8.172, -0.286], [3.145, 5.448, -0.286], [0.0, 5.448, -0.286], [0.0, 0.0, -0.286], [1.573, 2.724, -0.286], [-1.573, 11.804, 0.286], [-4.718, 11.804, 0.286], [0.0, 9.08, 0.286], [-3.145, 9.08, 0.286], [1.573, 6.356, 0.286], [-1.573, 6.356, 0.286], [3.145, 3.632, 0.286], [0.0, 3.632, 0.286], [-1.573, 11.804, 2.252], [-4.718, 11.804, 2.252], [0.0, 9.08, 2.252], [-3.145, 9.08, 2.252], [1.573, 6.356, 2.252], [-1.573, 6.356, 2.252], [3.145, 3.632, 2.252], [0.0, 3.632, 2.252], [0.0, 10.896, 2.919], [-3.145, 10.896, 2.919], [1.573, 8.172, 2.919], [-1.573, 8.172, 2.919], [3.145, 5.448, 2.919], [0.0, 5.448, 2.919], [0.0, 0.0, 2.919], [1.573, 2.724, 2.919], [-0.006, 10.892, 4.803], [-3.144, 10.896, 4.81], [1.574, 8.174, 4.81], [-1.568, 8.172, 4.803], [3.15, 5.448, 4.806], [0.006, 5.45, 4.806], [-0.006, -0.003, 4.803], [1.577, 2.729, 4.807], [-1.571, 11.806, 5.402], [-4.729, 11.806, 5.372], [0.001, 9.078, 5.405], [-3.15, 9.069, 5.373], [1.58, 6.355, 5.399], [-1.567, 6.356, 5.39], [3.147, 3.638, 5.41], [0.003, 3.634, 5.395], [1.538, 0.903, 7.305], [-3.171, 9.046, 7.308], [-1.559, 6.368, 7.332], [0.012, 3.639, 7.339], [1.598, 6.36, 7.349], [-1.568, 11.811, 7.365], [3.158, 3.644, 7.371], [-0.003, 9.082, 7.366], [-3.174, 10.878, 7.92], [1.579, 2.71, 8.007], [-1.593, 8.179, 8.021], [-3.118, 5.451, 8.02], [0.012, 5.456, 8.021], [-0.008, 10.886, 8.063], [-1.548, 2.749, 8.068], [4.712, 2.732, 8.072], [-3.272, 10.814, 9.741], [1.606, 2.616, 9.863], [-1.668, 8.249, 9.893], [-3.074, 5.463, 9.882], [0.032, 5.443, 9.879], [-1.489, 2.792, 9.956], [-0.02, 10.871, 9.982], [4.709, 2.734, 9.993], [-1.666, 11.759, 10.432], [0.009, 9.0, 10.495], [-4.693, 11.757, 10.575], [3.105, 3.691, 10.55], [-3.21, 9.114, 10.574], [1.57, 6.353, 10.586], [-1.504, 6.418, 10.541], [0.126, 3.665, 10.587], [1.693, 4.215, 12.152], [0.025, 7.499, 12.139], [-2.367, 6.331, 12.302], [-2.572, 11.34, 12.282], [-3.686, 8.285, 13.436], [0.498, 0.936, 13.514], [-1.491, 4.467, 13.692], [2.859, 2.304, 13.827], [-1.304, 9.579, 13.791], [0.83, 5.883, 13.952], [0.916, 8.445, 14.358], [-1.284, 12.017, 14.415], [2.94, 4.691, 14.473], [-1.327, 7.143, 14.421], [0.788, 3.441, 14.489], [-3.52, 10.726, 14.509], [4.001, 2.915, 15.858], [1.938, 6.582, 15.927], [-0.19, 10.211, 15.811], [1.774, 1.636, 15.876], [-0.314, 5.282, 15.93], [-2.398, 8.924, 15.821], [1.85, 4.102, 16.613], [-0.222, 7.767, 16.512], [-2.347, 11.367, 16.573], [-0.504, 2.719, 16.691], [-2.604, 6.419, 16.657], [-4.714, 9.992, 16.675], [2.896, 2.282, 18.221], [0.799, 5.94, 18.245], [-1.285, 9.546, 18.196], [0.542, 0.919, 18.324], [-1.557, 4.572, 18.311], [-3.65, 8.196, 18.317], [3.132, 4.851, 19.021], [1.05, 8.492, 19.014], [-1.06, 12.099, 19.008], [0.564, 3.369, 19.022], [-1.538, 6.998, 19.02], [-3.621, 10.622, 19.01], [1.62, 1.551, 20.427], [-0.495, 5.184, 20.441], [-2.58, 8.806, 20.433], [4.172, 3.023, 20.422], [2.099, 6.682, 20.441], [0.001, 10.296, 20.431], [-0.509, 2.75, 21.136], [-2.604, 6.383, 21.16], [-4.7, 10.001, 21.117], [1.838, 4.139, 21.228], [-0.241, 7.743, 21.206], [-2.328, 11.34, 21.233], [0.509, 0.89, 22.754], [-1.534, 4.534, 22.837], [-3.682, 8.234, 22.822], [2.898, 2.286, 22.748], [0.813, 5.911, 22.936], [-1.307, 9.568, 22.922], [0.773, 3.495, 23.554], [-1.294, 7.138, 23.502], [-3.419, 10.727, 23.584], [2.944, 4.733, 23.594], [0.827, 8.358, 23.5], [-1.296, 11.984, 23.627]]}, "structure_relaxed_in_r2scan": {"lattice_angstrom": [[4.718, 2.724, 0.0], [-6.291, 10.896, 0.0], [-0.748, -1.553, 39.105]], "species": ["Ni", "Ni", "Ni", "Ni", "Ni", "Ni", "Ni", "Zr", "Ni", "Ni", "Zr", "Zr", "Ni", "Ni", "Ni", "Zr", "Zr", "Al", "Zr", "N", "N", "N", "N", "N", "N", "Al", "N", "N", "Al", "Al", "Al", "Ga", "Ga", "N", "Ga", "Ga", "N", "N", "N", "N", "N", "N", "N", "Ga", "Ga", "Ga", "Ga", "Al", "Al", "Al", "Al", "Al", "Al", "Al", "Al", "N", "N", "N", "N", "N", "N", "N", "N", "Ga", "Ga", "Ga", "Ga", "Ga", "Ga", "Ga", "Ga", "N", "N", "N", "N", "N", "N", "N", "N", "Al", "Al", "Al", "Al", "Al", "Al", "Al", "Al", "N", "N", "N", "N", "N", "N", "N", "N", "Ga", "Ga", "Ga", "Ga", "Ga", "Ga", "Ga", "Ga", "N", "N", "N", "N", "N", "N", "N", "N", "Al", "Al", "Al", "Al", "Al", "Al", "Al", "Al", "N", "N", "N", "N", "N", "N", "N", "N", "Ga", "Ga", "Ga", "Ga", "Ga", "Ga", "Ga", "Ga", "N", "N", "N", "N", "N", "N", "N", "N", "Al", "Al", "Al", "Al", "Al", "Al", "Al", "Al", "N", "N", "N", "N", "N", "N", "N", "N", "Zr", "Zr", "Ni", "Zr", "Zr", "Zr", "Zr", "Ni", "Ni", "Ni", "Ni", "Ni", "Ni", "Ni", "Ni", "Ni", "Ni", "Ni", "Ni", "Ni", "Ni", "Ni", "Ni", "Ni", "Ni", "Zr", "Zr", "Zr", "Zr", "Zr", "Zr", "Ni", "Ni", "Ni", "Ni", "Ni", "Ni", "Ni", "Ni", "Ni", "Ni", "Ni", "Ni", "Ni", "Ni", "Ni", "Ni", "Ni", "Ni", "Zr", "Zr", "Zr", "Zr", "Zr", "Zr", "Ni", "Ni", "Ni", "Ni", "Ni", "Ni", "Ni", "Ni", "Ni"], "cartesian_positions_angstrom": [[2.628, 3.231, -14.343], [-4.199, 9.036, -14.034], [-2.057, 5.332, -14.028], [-0.02, 1.704, -14.131], [-1.6, 10.546, -13.992], [0.558, 6.844, -13.973], [0.549, 9.342, -13.537], [-1.796, 7.972, -13.611], [2.695, 5.671, -13.406], [-1.535, 12.909, -13.345], [0.451, 4.24, -13.192], [-4.036, 11.729, -13.104], [3.224, 3.522, -12.272], [-2.788, 9.57, -12.061], [-1.013, 6.304, -12.05], [-0.173, 10.88, -11.347], [1.354, 8.099, -11.346], [-1.355, 13.569, -10.906], [3.26, 5.618, -10.925], [0.362, 3.847, -10.956], [-4.492, 11.836, -10.886], [-3.136, 9.146, -10.018], [-1.531, 6.297, -9.999], [-0.014, 9.117, -10.038], [3.545, 3.717, -10.203], [1.81, 2.762, -10.485], [-1.476, 11.946, -9.914], [1.652, 6.44, -9.859], [-1.577, 8.149, -10.525], [-2.993, 11.004, -10.312], [0.162, 5.532, -10.311], [0.058, 9.118, -8.093], [-1.461, 11.894, -7.993], [1.63, 2.747, -8.649], [3.292, 3.684, -8.227], [1.679, 6.405, -7.945], [-1.53, 8.19, -7.38], [-3.108, 10.982, -7.337], [0.083, 5.418, -7.317], [3.222, 5.415, -7.317], [0.05, 10.914, -7.32], [-1.546, 13.694, -7.297], [1.602, 8.211, -7.303], [-3.133, 9.117, -8.028], [0.298, 3.484, -7.479], [-1.538, 6.33, -8.016], [1.602, 1.207, -7.515], [0.024, 10.897, -5.419], [-3.114, 10.883, -5.398], [1.581, 8.195, -5.408], [-1.55, 8.185, -5.449], [3.125, 5.421, -5.397], [-0.001, 5.475, -5.387], [-0.026, -0.008, -5.39], [1.528, 2.701, -5.278], [-1.561, 11.8, -4.828], [-4.716, 11.754, -4.781], [0.008, 9.088, -4.827], [-3.123, 9.077, -4.837], [1.575, 6.365, -4.83], [-1.566, 6.378, -4.832], [3.129, 3.62, -4.8], [-0.05, 3.654, -4.773], [-1.573, 11.804, -2.846], [-4.718, 11.804, -2.846], [0.0, 9.08, -2.846], [-3.145, 9.08, -2.846], [1.573, 6.356, -2.846], [-1.573, 6.356, -2.846], [3.145, 3.632, -2.846], [0.0, 3.632, -2.846], [0.0, 10.896, -2.178], [-3.145, 10.896, -2.178], [1.573, 8.172, -2.178], [-1.573, 8.172, -2.178], [3.145, 5.448, -2.178], [0.0, 5.448, -2.178], [0.0, 0.0, -2.178], [1.573, 2.724, -2.178], [0.0, 10.896, -0.286], [-3.145, 10.896, -0.286], [1.573, 8.172, -0.286], [-1.573, 8.172, -0.286], [3.145, 5.448, -0.286], [0.0, 5.448, -0.286], [0.0, 0.0, -0.286], [1.573, 2.724, -0.286], [-1.573, 11.804, 0.286], [-4.718, 11.804, 0.286], [0.0, 9.08, 0.286], [-3.145, 9.08, 0.286], [1.573, 6.356, 0.286], [-1.573, 6.356, 0.286], [3.145, 3.632, 0.286], [0.0, 3.632, 0.286], [-1.573, 11.804, 2.252], [-4.718, 11.804, 2.252], [0.0, 9.08, 2.252], [-3.145, 9.08, 2.252], [1.573, 6.356, 2.252], [-1.573, 6.356, 2.252], [3.145, 3.632, 2.252], [0.0, 3.632, 2.252], [0.0, 10.896, 2.919], [-3.145, 10.896, 2.919], [1.573, 8.172, 2.919], [-1.573, 8.172, 2.919], [3.145, 5.448, 2.919], [0.0, 5.448, 2.919], [0.0, 0.0, 2.919], [1.573, 2.724, 2.919], [-0.009, 10.892, 4.814], [-3.149, 10.895, 4.821], [1.571, 8.173, 4.82], [-1.572, 8.172, 4.814], [3.147, 5.448, 4.817], [0.004, 5.45, 4.815], [-0.008, -0.002, 4.814], [1.574, 2.728, 4.818], [-1.575, 11.806, 5.39], [-4.731, 11.806, 5.366], [-0.001, 9.078, 5.394], [-3.153, 9.07, 5.365], [1.577, 6.355, 5.392], [-1.569, 6.356, 5.376], [3.144, 3.638, 5.399], [0.0, 3.636, 5.384], [1.532, 0.9, 7.32], [-3.177, 9.049, 7.32], [-1.563, 6.365, 7.335], [0.008, 3.642, 7.345], [1.593, 6.358, 7.361], [-1.576, 11.808, 7.371], [3.153, 3.644, 7.38], [-0.007, 9.08, 7.376], [-3.178, 10.879, 7.911], [1.572, 2.713, 7.983], [-1.597, 8.173, 7.993], [-3.122, 5.451, 7.997], [0.006, 5.458, 8.007], [-0.016, 10.886, 8.038], [-1.549, 2.748, 8.044], [4.703, 2.725, 8.05], [-3.276, 10.82, 9.756], [1.593, 2.627, 9.86], [-1.66, 8.238, 9.887], [-3.074, 5.462, 9.882], [0.029, 5.452, 9.893], [-1.498, 2.791, 9.959], [-0.02, 10.868, 9.986], [4.692, 2.732, 9.999], [-1.673, 11.752, 10.422], [0.001, 8.999, 10.44], [-4.714, 11.762, 10.521], [3.092, 3.69, 10.508], [-3.203, 9.106, 10.52], [1.574, 6.358, 10.54], [-1.52, 6.413, 10.522], [0.121, 3.669, 10.564], [1.694, 4.206, 12.158], [0.078, 7.581, 12.161], [-2.307, 6.34, 12.318], [-2.485, 11.316, 12.313], [-3.613, 8.259, 13.546], [0.559, 0.934, 13.574], [-1.459, 4.494, 13.725], [2.908, 2.297, 13.847], [-1.255, 9.585, 13.853], [0.869, 5.884, 13.966], [0.957, 8.434, 14.404], [-1.234, 12.017, 14.446], [2.978, 4.697, 14.477], [-1.252, 7.153, 14.45], [0.836, 3.448, 14.503], [-3.449, 10.742, 14.541], [4.038, 2.921, 15.895], [1.969, 6.573, 15.957], [-0.143, 10.215, 15.886], [1.82, 1.646, 15.921], [-0.26, 5.283, 15.965], [-2.36, 8.93, 15.899], [1.891, 4.106, 16.632], [-0.177, 7.767, 16.557], [-2.307, 11.375, 16.617], [-0.466, 2.726, 16.704], [-2.55, 6.412, 16.681], [-4.679, 10.003, 16.705], [2.938, 2.294, 18.247], [0.846, 5.942, 18.264], [-1.242, 9.555, 18.229], [0.581, 0.928, 18.341], [-1.511, 4.574, 18.327], [-3.608, 8.201, 18.327], [3.175, 4.859, 19.034], [1.095, 8.498, 19.034], [-1.023, 12.107, 19.029], [0.61, 3.378, 19.033], [-1.493, 7.003, 19.038], [-3.576, 10.634, 19.025], [1.663, 1.558, 20.439], [-0.449, 5.191, 20.453], [-2.539, 8.812, 20.446], [4.213, 3.03, 20.436], [2.139, 6.686, 20.452], [0.04, 10.302, 20.444], [-0.464, 2.756, 21.137], [-2.56, 6.388, 21.178], [-4.66, 10.011, 21.121], [1.886, 4.139, 21.235], [-0.201, 7.751, 21.199], [-2.291, 11.352, 21.247], [0.545, 0.9, 22.759], [-1.488, 4.526, 22.834], [-3.65, 8.252, 22.822], [2.938, 2.293, 22.753], [0.854, 5.916, 22.922], [-1.266, 9.57, 22.922], [0.809, 3.496, 23.546], [-1.264, 7.135, 23.471], [-3.386, 10.738, 23.592], [2.991, 4.733, 23.597], [0.869, 8.366, 23.473], [-1.245, 11.999, 23.624]]}}], "notes_on_the_results": {"notes": ["the search could add or remove atoms at the chemical potentials given, as if from a reservoir, and the interface energy includes what that gained; had the two crystals been their only source, with pure elements left over or the alloy's proportions shifted, the same cells would give 2.80 J/m², or less if those elements reacted in turn"]}, "run_times": ["structure search with the learned potential PET-MAD, 2 runs (85 to 223 atoms): 549 to 1,348 s each on 16 vCPUs (AMD EPYC).", "r²SCAN relaxation in our DFT code (223 atoms): 1,603 s on 16 vCPUs (Intel Xeon).", "r²SCAN single point in our DFT code (223 atoms): 4,994 s on 16 vCPUs (Intel Xeon)."]}